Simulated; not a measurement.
{"formula": "Ti4FeCo5", "space_group": "P4/mmm", "property": "Bader charges", "method": {"name": "r²SCAN, with Bader's analysis of the density", "program": "our DFT code", "known_error": "In our tests on over 100 crystals, our DFT code's and VASP's mean charges of an element differed by 0.01 e in the median, and by about 0.3 e at most, in perchlorates, where our DFT code's match a calculation with all the electrons."}, "notes": ["Sites are numbered by element in the order of the structure's list, and are given only where an element's atoms differ by 0.05 e or more.", "A Bader charge is not an oxidation state: in a salt it's usually smaller, and in an alloy it also counts how the atoms share the space.", "Our own script averages the atoms' charges, and gives any maximum of the density on a bond between two like atoms of a non-metal or metalloid to those atoms.", "Electrons between the atoms, as in an electride, count as an atom's unless the density has a maximum there.", "The remaining notes are on the crystal's structure and ground state.", "r²SCAN puts the magnetic metals Cr, Fe and Co too low in energy beside many of their compounds, so one that has been made can seem unstable, most of all where that element is among its competing phases.", "r²SCAN can give a metal moments that are too large, or that the real one lacks, and can choose the wrong order."], "values": {"mean_charges_e": {"Ti": 1.33, "Fe": 0.2, "Co": -1.1}, "charges_of_unlike_sites_e": {"Co1": -1.33, "Co2": -0.78, "Co3": -1.31}, "mean_basin_volumes_Å3": {"Ti": 9.8, "Fe": 11.8, "Co": 15.8}}, "structure": {"cell": {"a": 2.963, "c": 14.765}, "sites": [["Ti", "2g", 0, 0, 0.1945], ["Ti", "2g", 0, 0, 0.3981], ["Fe", "1a", 0, 0, 0], ["Co", "1d", 0.5, 0.5, 0.5], ["Co", "2h", 0.5, 0.5, 0.0922], ["Co", "2h", 0.5, 0.5, 0.2958]], "relaxed_in": "r²SCAN", "starting_structure": "a calculated one from the Alexandria database"}, "ground_state": {"method": "r²SCAN", "program": "our DFT code", "energy_above_hull_meV_per_atom": 8, "magnetic_order": "ferromagnetic"}, "run_times": {"this_property": ["Our DFT code, r²SCAN single point with Bader charges (10 atoms, 676 k-points, spin-polarised): 97 s on 4 vCPUs (AMD EPYC)."]}}